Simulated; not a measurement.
{"title": "HF splitting its H–F bond, from starts over Ti and O, on bare tetragonal SrTiO₃(001), TiO₂-ended", "sort": "an etchant's dissociation", "process": "chemical etching, by neutral molecules or atoms in a vacuum, with no ions, light or solvent", "equation": "the surface + HF(g) → F (on 1 Ti) + H (on 1 O)", "notation": "A star marks an atom that is bound to the rest of the solid, a dot a dangling bond, and (g) one molecule or atom in the gas.", "surface": "bare tetragonal SrTiO₃(001), TiO₂-ended.", "molecules": ["HF, hydrogen fluoride"], "series": [{"series": "A molecule parts over two of the surface's atoms (the proton's relay: none; the surface: bare tetragonal SrTiO₃(001), TiO₂-ended; the atoms to which its halves are drawn: Ti and O)", "what_changes": "the etchant", "here": "HF"}, {"series": "A molecule parts over two of the surface's atoms (the etchant: HF; the proton's relay: none; the atoms to which its halves are drawn: a cation and O)", "what_changes": "the surface and its site", "here": "bare tetragonal SrTiO₃(001), TiO₂-ended; Ti and O"}, {"series": "A molecule parts over two of the surface's atoms (the etchant: HF; the proton's relay: none; the surface: bare tetragonal SrTiO₃(001), TiO₂-ended; the atoms to which its halves are drawn: Ti and O; the earlier steps' gas: HF)", "what_changes": "the number of earlier steps on that atom", "here": "0"}], "method": {"slab": "The slab was cut from the bulk crystal, with 5 planes, of which the lowest 2 are held. Its back is bare and relaxed. For this record DFT relaxed all but the 40 held atoms of the slab's 104 (Sr₁₆Ti₂₄O₆₄), in a periodic cell of 11.00 by 11.00 Å at 90° (1.21 nm²) that is 25 Å high.", "dft": "Plane-wave PAW DFT, with a cutoff of 570 eV (around which the plane waves fade out), a 2×2 mesh of k-points shifted from Γ by 0.5 and 0.5 of a step, Gaussian smearing of 0.01 eV and a dipole correction. Each gas is one molecule in a box, at the same cutoff. Structures were converged on r²SCAN+rVV10's own forces, to 0.03 eV/Å unless a doubt says otherwise, by our optimiser, in which a learned potential only chooses the next point. Each energy is then a single point with a search for lower electronic states, magnetic ones included. The values in HSE06-D3(BJ), rev-vdW-DF2, RPBE and ωB97M-V are such single points on r²SCAN+rVV10's structures, and not those methods' own minima or saddles. RPBE has no dispersion term, so can put a state that dispersion binds, as it does a large adsorbed molecule, far too high.", "search": "Paths were searched with the potential PET-MAD (PET-MAD-S 1.6, learned from r²SCAN without spin), with D3(BJ) added. From 4 choices of reacting atoms it relaxed 80 poses with the bonds half made, tried to climb from 3 of them to saddles, and drove the bonds from 10 other starts, and found 10 paths, repeats included. One of the lowest paths was then tried in DFT. A lower path, or another reaction altogether, may exist. Any barrier between the gas and the path's start wasn't searched for in DFT. Beside those counts, a second search from 23 new starts, with another learned potential, offered DFT two further paths.", "zero_point_terms": "They are harmonic, from the vibrations of 11 atoms at and around the reacting bonds, with all the others held."}, "known_errors": ["This sort of step hasn't been checked against measurements. Where 17 saddles from the same search were set against experiments, mostly for small molecules on silicon and metals, r²SCAN+rVV10's energy from the gas was off by 0.38 eV on average (70% of their mean size), and too low in 16.", "In a random 44 steps with a whole barrier, a harder search from another seed moved that by a mean 0.04 eV (3%), and lowered no highest saddle by over 0.05 eV, but in two it found only a barrier 0.3 or 0.5 eV (5 or 48%) higher. Of eight with a partial or stray path, it lowered one by 1.05 eV (75% of those barriers' mean). Of 11 with no barrier, it gave a saddle in one. ", "Energies are electronic ones, extrapolated to no smearing, with no zero-point, thermal or entropy terms and no spin–orbit coupling. They hold for this slab and coverage, and the slab's size wasn't varied for this case."], "doubts": ["This slab is the plain cut of the crystal's low-temperature form, and leaves out any reconstruction of the real face."], "reacting_bonds": {"mechanism_searched": "The molecule's F is drawn towards Ti, but may end elsewhere. Its H is drawn towards O, but may end elsewhere.", "site_and_mechanism": "over two bonded atoms", "bonds_to_break": ["F105–H106"], "pairs_that_the_search_drew_together": ["Ti81–F105", "O101–H106"]}, "outcome": "No barrier was found along this path. DFT followed it downhill to the reacted state. It starts 0.13 eV below the reactants apart, with the gas's nearest atom 3.0 Å from one of the surface's.", "values": [{"quantity": "barrier from the path's start to its end", "definition": "No saddle was found, in r²SCAN+rVV10. The other methods didn't test that.", "eV": {"r²SCAN+rVV10": 0.0}}, {"quantity": "reaction energy", "definition": "The energy of the path's end less that of the reactants apart. It's negative where the step releases energy. The product is the minimum in which this path ends, and may not be the lowest.", "eV": {"r²SCAN+rVV10": -2.02, "HSE06-D3(BJ)": -1.97, "rev-vdW-DF2": -1.81, "RPBE": -1.54, "ωB97M-V": -2.07}, "agreement": "The slab's 4 methods with dispersion agree on the sign, and span 0.26 eV, or 13% of r²SCAN+rVV10's value. RPBE, without dispersion, has the same sign as r²SCAN+rVV10.", "zero_point_term_to_add_eV": {"r²SCAN+rVV10": 0.12}}], "notes": ["A separate search over sites and conformers found no product of this equation alone that lies more than 0.05 eV below this path's."], "states": {"about": "All of these are r²SCAN+rVV10's, unless a key names another method. An atom's number is its place in the cell, and a bonded neighbour is any atom within about 1.3 times the sum of the covalent radii, which at a saddle can be a mere contact. Energies count from the surface before the step, with any arriving gas far away. Stiff vibrations are the harmonic ones above 1300 cm⁻¹, of the atoms around the reacting bonds alone. A slab's gap and edges are those of the whole thin slab at its k-points, surface states and underside included, so they aren't the material's own. Those points omit Γ, so they can overstate even the slab's gap, and serve only to compare states. Where a molecule has no bound empty level, its LUMO is a state of its box. The dipole is the whole cell's, and is positive where its positive end is on top.", "in_order": [{"state": "the surface before the step", "is": "a minimum", "bonded_neighbours_Å": {"Ti81": "O89 1.85, O77 1.85, O101 1.86, O97 2.04, O93 2.05", "O101": "Ti81 1.86, Ti86 2.04, Sr66 2.61, Sr69 2.73"}, "bader_charges_e": {"Ti81": 2.29, "O101": -1.25}, "gap_eV": {"r²SCAN+rVV10": 1.88, "HSE06-D3(BJ)": 3.03}, "band_edges_from_the_vacuum_eV": {"r²SCAN+rVV10": {"highest_filled": -5.64, "lowest_empty": -3.76}, "HSE06-D3(BJ)": {"highest_filled": -6.31, "lowest_empty": -3.28}}, "dipole_e_Å": 0.0}, {"state": "the arriving gas", "is": "a molecule of HF", "lengths_Å": {"F105–H106": 0.92}, "stiff_vibrations_per_cm": [4095], "bonded_neighbours_Å": {"F105": "H106 0.92", "H106": "F105 0.92"}, "bader_charges_e": {"F105": -0.72, "H106": 0.72}, "homo_lumo_gap_eV": {"r²SCAN+rVV10": 9.73, "HSE06-D3(BJ)": 10.74}}, {"state": "the path's start", "is": "no minimum, but the point from which DFT's free relaxation began, as the potential's search placed it", "energy_eV": -0.13, "lengths_Å": {"F105–H106": 0.92, "Ti81–F105": 3.7, "O101–H106": 2.99}}, {"state": "the path's end", "is": "a minimum", "energy_eV": -2.02, "lengths_Å": {"F105–H106": 2.68, "Ti81–F105": 1.78, "O101–H106": 0.97}, "stiff_vibrations_per_cm": [3705], "bonded_neighbours_Å": {"Ti81": "F105 1.78, O89 1.83, O97 1.84, O93 2.11, O101 2.20, O77 2.21", "O101": "H106 0.97, Ti86 2.09, Ti81 2.20, Sr66 2.72, Sr69 3.02", "F105": "Ti81 1.78", "H106": "O101 0.97"}, "bader_charges_e": {"Ti81": 2.36, "O101": -1.29, "F105": -0.65, "H106": 0.59, "sum over the atoms from the gas": -0.07}, "gap_eV": {"r²SCAN+rVV10": 1.87, "HSE06-D3(BJ)": 3.02}, "dipole_e_Å": -0.26}]}, "structures": {"about": "Positions in Å of the reacting groups and the atoms that hold them, with the vacuum along +z. The minima and saddles are r²SCAN+rVV10's. The slab is periodic in its plane, so two bonded atoms may be printed a cell apart.", "the path's start": "Sr66 2.72 5.48 11.97; Sr69 -0.02 2.73 11.96; O77 2.73 2.77 11.86; Ti81 2.67 2.74 13.72; Ti86 -0.08 5.50 13.70; O89 1.42 1.39 13.79; O93 4.19 4.12 13.76; O97 4.16 1.37 13.78; O101 1.44 4.13 13.85; F105 2.00 3.41 17.29; H106 1.33 3.84 16.83", "the path's end": "Sr66 2.73 5.44 11.92; Sr69 0.03 2.72 11.95; O77 2.71 2.82 11.84; Ti81 2.82 2.55 14.04; Ti86 -0.14 5.55 13.70; O89 1.40 1.43 13.74; O93 4.19 4.13 13.73; O97 4.16 1.33 13.70; O101 1.50 4.30 14.06; F105 2.90 2.66 15.82; H106 2.11 4.88 14.54"}, "run_times": ["search for the step's paths with the learned potential PET-MAD and D3(BJ) (106 atoms): 1,015 s on 16 vCPUs (AMD EPYC).", "starts for a second search with the learned potential PET-MAD and D3(BJ) (106 atoms): 220 s on 8 vCPUs (Intel Xeon).", "searches for saddles and their ends with a learned potential, and not DFT (106 atoms): 20 s on one shared H100.", "single points on a second search's paths with the learned potential PET-MAD and D3(BJ) (106 atoms): 100 s on 4 vCPUs (AMD EPYC).", "r²SCAN+rVV10 relaxation, with the learned potential PET-MAD choosing the steps, 5 runs (104 to 106 atoms): 101 to 300 s each on 16 vCPUs (AMD EPYC, Intel Xeon, Intel Xeon 6975P-C).", "r²SCAN+rVV10 single point, with a search for lower electronic states, 7 runs (104 to 106 atoms): 208 to 381 s each on 16 vCPUs (AMD EPYC, Intel Xeon).", "r²SCAN+rVV10 relaxation of a molecule in the DFT code, with the learned potential PET-MAD choosing the steps (2 atoms): 11 s on 8 vCPUs (AMD EPYC).", "r²SCAN+rVV10 single point of a molecule in the DFT code, with a search for lower electronic states (2 atoms): 17 s on 8 vCPUs (AMD EPYC).", "r²SCAN+rVV10 search for saddles and their ends in the DFT code, with the learned potential PET-MAD choosing the steps (106 atoms): 503 s on 16 vCPUs (AMD EPYC).", "search for the lowest product with the learned potential PET-MAD and D3(BJ) (106 atoms): 338 s on 16 vCPUs (Intel Xeon).", "rev-vdW-DF2 single point of a molecule in the DFT code, with a search for lower electronic states (2 atoms): 9 s on 8 vCPUs (AMD EPYC).", "RPBE single point of a molecule in the DFT code, with a search for lower electronic states (2 atoms): 6 s on 8 vCPUs (AMD EPYC).", "HSE06-D3(BJ) single point of a molecule in the DFT code, with a search for lower electronic states (2 atoms): 12 s on 8 vCPUs (AMD EPYC).", "ωB97M-V single point of a molecule in the DFT code, with a search for lower electronic states (2 atoms): 30 s on 8 vCPUs (AMD EPYC).", "rev-vdW-DF2 single point, with a search for lower electronic states, 2 runs (104 to 106 atoms): 100 to 142 s each on 16 vCPUs (AMD EPYC).", "RPBE single point, with a search for lower electronic states, 2 runs (104 to 106 atoms): 111 to 118 s each on 16 vCPUs (AMD EPYC).", "HSE06-D3(BJ) single point, with a search for lower electronic states, 2 runs (104 to 106 atoms): 1,030 to 1,788 s each on 16 vCPUs (Intel Xeon).", "ωB97M-V single point, with a search for lower electronic states (104 atoms): 4,583 s on 16 vCPUs (Intel Xeon).", "a run of the DFT code that needed more memory (106 atoms): 2,364 s on 16 vCPUs (Intel Xeon 6975P-C).", "ωB97M-V single point, with a search for lower electronic states (106 atoms): 2,294 s on 32 vCPUs (Intel Xeon).", "r²SCAN+rVV10 force constants by finite differences in the DFT code, 2 runs (104 to 106 atoms): 1,503 to 1,746 s each on 16 vCPUs (AMD EPYC, Intel Xeon).", "r²SCAN+rVV10 force constants by finite differences in the DFT code (2 atoms): 25 s on 8 vCPUs (AMD EPYC)."]}